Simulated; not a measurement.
{"formula": "SrCu3Ru4O12", "space_group": "Im-3", "property": "magnetocrystalline anisotropy and orbital moments", "method": {"name": "r²SCAN with spin–orbit coupling, by second variation with a local stand-in for r²SCAN's exchange–correlation kernel in the spins' response", "program": "dft", "known_error": "On 20 ferromagnetic metals in our tests, given their measured structures and orders, it had the measured easy direction for 15 and the anisotropy constant within a factor of two for 10, but another order can reverse its sign."}, "notes": ["These values belong to the calculated collinear order, which may well not be the real one, and another order would have others.", "The finest k-mesh has 216 points, with 119 empty bands and a smearing of 0.1 eV.", "The remaining notes are on the crystal's structure and ground state.", "Without a U, r²SCAN can turn an insulating oxide or halide with moments into a metal.", "r²SCAN can give a metal moments that are too large, or that the real one lacks, and can choose the wrong order."], "caution": "The crystal's structure or ground state is in some doubt; see the notes after the results.", "values": {"anisotropy_constant_MJ_per_m3": null}, "structure": {"cell": {"a": 7.443}, "sites": [["Sr", "2a", 0, 0, 0], ["Cu", "6b", 0, 0.5, 0.5], ["Ru", "8c", 0.25, 0.25, 0.25], ["O", "24g", 0, 0.1751, 0.3112]], "relaxed_in": "r²SCAN", "starting_structure": "a calculated one from the Materials Project"}, "ground_state": {"method": "r²SCAN", "program": "dft", "energy_above_hull_meV_per_atom": 0, "magnetic_order": "ferrimagnetic"}, "notes_on_the_results": {"notes": ["None of the figures below is given as a value, since it is an oxide or a halide that comes out as a metal, which is often false and then spoils the anisotropy.", "Spin–orbit coupling is added to the collinear state by second variation. In r²SCAN the spin moments within atomic spheres are Cu −0.41, Ru 0.94, O 0.10 μB. The net spin moment gives μ₀M = 0.28 T.", "Orbital moments within atomic spheres, in second variation, with the spins along a, and positive where parallel to the atom's spin: Cu 0.024; Ru 0.041; O 0.005 μB.", "The remaining notes are on the crystal's structure and ground state.", "The ground state leaves out spin–orbit coupling, which is strong on Ru, and can change or remove the moments, and with them the order and any gap."]}, "run_times": {"this_property": ["r²SCAN single point with force-theorem magnetic anisotropy (20 atoms, 6×6×6 k-mesh, spin-polarised): 31 s on 16 vCPUs (AMD EPYC)."]}}